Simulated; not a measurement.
{"formula": "SrMgPt2Ga4", "space_group": "Amm2", "property": "electric field gradients and quadrupole couplings", "method": {"name": "r²SCAN", "program": "dft", "known_error": "These runs use's own PAW data, which differ from the ground state's."}, "notes": ["The gradients are for atoms at rest. Vzz is the tensor's principal value of largest size. A coupling is the size of eQVzz/h, for the isotope's tabulated quadrupole moment Q (Stone, IAEA, INDC(NDS)-0833, 2021). A site's number counts its element's sites in the structure's order.", "Spin–orbit coupling is left out, which can move the gradients at and beside Pt. In our tests it moved some heavy elements' by next to nothing, and Bi's in Bi₂Se₃ by over half."], "caution": "Some of these results are doubtful; see the notes after them.", "values": {"sites": {"Sr": {"Vzz_1e21_V_per_m2": 6.58, "asymmetry": 0.58, "isotope": "87Sr", "quadrupole_coupling_size_MHz": 48.5, "highest_NQR_line_MHz": 7.86}, "Mg": {"Vzz_1e21_V_per_m2": -1.73, "asymmetry": 0.99, "isotope": "25Mg", "quadrupole_coupling_size_MHz": 8.31, "highest_NQR_line_MHz": 2.2}, "Pt1": {"Vzz_1e21_V_per_m2": 22.0, "asymmetry": 0.03, "Vzz_axis": "along c (towards a neighbouring Sr)"}, "Pt2": {"Vzz_1e21_V_per_m2": -9.64, "asymmetry": 0.98}, "Ga1": {"Vzz_1e21_V_per_m2": 4.24, "asymmetry": 0.91, "isotope": "69Ga", "quadrupole_coupling_size_MHz": 17.5, "highest_NQR_line_MHz": 9.91}, "Ga2": {"Vzz_1e21_V_per_m2": 7.51, "asymmetry": 0.12, "isotope": "69Ga", "quadrupole_coupling_size_MHz": 31.1, "highest_NQR_line_MHz": 15.6}}}, "structure": {"cell": {"a": 7.181, "b": 4.238, "c": 9.92}, "sites": [["Sr", "2a", 0, 0, 0], ["Mg", "2b", 0.5, 0, 0.1425], ["Pt", "2a", 0, 0, 0.2842], ["Pt", "2b", 0.5, 0, 0.8618], ["Ga", "4c", 0.2098, 0, 0.7109], ["Ga", "4c", 0.3118, 0, 0.4237]], "relaxed_in": "r²SCAN", "starting_structure": "a calculated one from the Open Quantum Materials Database"}, "ground_state": {"method": "r²SCAN", "program": "dft", "energy_above_hull_meV_per_atom": 104, "magnetic_order": "none"}, "notes_on_the_results": {"notes": ["By Löwdin's projections in the DFT code, Pt1's d orbitals hold 9.02 electrons, and dxy + dx²−y² − (dxz + dyz)/2 − dz² is −0.06, with z along the axis of Vzz; Pt2's d orbitals hold 9.05 electrons, and dxy + dx²−y² − (dxz + dyz)/2 − dz² is +0.03, with z along the axis of Vzz. These counts move charge from anions to cations, so they compare only between sites with like neighbours, and to about 0.03 electron. A positive imbalance makes Vzz more positive, but uneven p orbitals, which aren't counted, often outweigh it.", "The gradient at Pt1 and Pt2 is what is left of large parts that cancel.", "At Sr, Mg, Ga1 and Ga2, a coarser mesh of k-points may change the gradient by up to a quarter, or by 0.04 × 10²¹ V/m² where it is small.", "We haven't compared a gradient at Pt1 and Pt2 with measurement, so the known error doesn't cover it.", "Where the asymmetry is near 1, Vzz's sign and axis say little."]}, "run_times": {"this_property": ["r²SCAN single point with electric field gradients (8 atoms, 2,700 k-points): 2.3 min on 4 vCPUs (Intel Xeon).", "r²SCAN single point with electric field gradients on a coarser k-mesh as a check (8 atoms, 1,344 k-points): 2.1 min on 4 vCPUs (Intel Xeon).", "r²SCAN single point (8 atoms, 600 k-points): 59 s on 4 vCPUs (Intel Xeon).", "Together these used 21 vCPU-minutes."]}}